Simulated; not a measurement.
{"property": "adsorption energy", "adsorbate": "HfCl4", "adsorbate_name": "hafnium tetrachloride", "adsorbate_formula": "Cl4Hf", "surface": "bare TaC(100)", "series": ["Adsorption of the compounds MCl4 on bare TaC(100), changing the central atom M", "Adsorption of HfCl4 on the bare (100) faces of cubic nitrides and carbides, changing the compound"], "definition": "The energy of the slab with one adsorbate, less those of the relaxed clean slab and the free adsorbate, so that a negative one means binding. It has no zero-point, thermal or spin–orbit term.", "method": "Plane-wave PAW DFT, with a dipole correction and Gaussian smearing of 0.2 eV, extrapolated to none. r²SCAN+rVV10 relaxed the slabs at a cutoff of 570 eV with a shifted 3×3 mesh, and their energies are single points with a shifted 4×4 mesh. rev-vdW-DF2 and vdW-DF2 each relaxed the lowest structure and its references again, with no search of its own (so a looser form may be lower in it) and with the slab scaled to its own lattice, at 510 eV (570 for vdW-DF2). The free adsorbate is in a box, at Γ with 0.01 eV of smearing. The DFT code's cutoffs are the middle of a smooth edge, and its single points have its search for lower electronic states. The slab's runs have no spin.", "slab": "The slab was cut from the bulk crystal, with 4 atomic layers. The lowest 2 are held at the bulk's places. Its cell has 52 Ta and 52 C, and one adsorbate on one side, which is 0.78 per nm².", "search": "The learned potential PET-MAD with D3 and another learned potential proposed poses from 208 starts and 48 further moves. DFT took a few steps in 6 trials, and went on to relax 1. The search was for the whole molecule, and didn't look for its reactions, whose products may lie much lower. Starts were put in contact, so a barrier may lie between the gas and a structure here.", "known_errors": "Against 5 measured energies of small molecules on RuO₂, IrO₂ and TiN, r²SCAN+rVV10 failed our check. It missed them by 0.47 eV on average (41% of their mean), mostly binding too strongly. The other methods' errors in the energies were 31% in rev-vdW-DF2, 17% in vdW-DF2 and 36% in RPBE. None of those adsorbates had Cl or Hf. Against the RPA on its own structures, on Cu, Ru, Mo and TiN, r²SCAN+rVV10 bound molecules more strongly by 0.42 eV on average (44%, in 38 cases), and atoms and radicals by 0.45 eV (12%, in 17). rev-vdW-DF2 did so by 21% and 13%. In 70 random cases, two searches that were at least as thorough as this one differed by over 0.05 eV in five (by up to 1.2 eV, or about 50%), and in a sixth only one of them found a minimum with the molecule whole. So a lower structure is missed in a few per cent or more. In 25 cases, 1.3 to 2 times the area moved the energy by 0.02 eV on average (1%), and 0.19 at most. On ten metallic faces two more held layers moved CO's and O's energies by 0.06 eV on average (2%), and by 0.13 at most.", "adsorption_energy_eV": {"r²SCAN+rVV10": -4.08, "rev-vdW-DF2": -3.64, "vdW-DF2": -2.71}, "agreement": "The 3 functionals agree on the sign. They span 1.37 eV, or 34% of r²SCAN+rVV10's value.", "log10_of_the_desorption_rate_per_s": {"about": "Only an estimate, which takes the binding energy for the barrier. Its prefactor of 1e16 per second is assumed, and could be off by two or three powers of ten. Each 0.1 eV of error in the energy is about another, and r²SCAN+rVV10 mostly binds too strongly, so the true rate is probably higher, and may lie outside the range. A reaction may come first.", "150 °C": {"r²SCAN+rVV10": -33, "range_over_the_functionals": [-33, -16]}, "300 °C": {"r²SCAN+rVV10": -20, "range_over_the_functionals": [-20, -8]}}, "in_r²SCAN+rVV10": {"geometry": {"about": "A bond here is a distance within 0.4 Å of the sum of two covalent radii, or 0.3 Å with H.", "binding": "Its Hf is bonded to 1 C of the surface; 4 of its Cl are each bonded to 1 Ta of the surface.", "bonds_to_the_surface": {"adsorbate Hf (which had bonds to 4 Cl) to surface C (which had bonds to 5 Ta)": {"ang": [2.08], "bond_index_ICOBI": [1.02]}, "adsorbate Cl (which had bonds to 1 Hf) to surface Ta (which had 5 C among its neighbours)": {"ang": [2.64, 2.64, 2.64, 2.64], "bond_index_ICOBI": [0.34, 0.34, 0.34, 0.34]}}, "height_of_its_lowest_Hf_over_the_outermost_C_and_Ta_ang": 2.29, "its_most_changed_bonds_free_and_adsorbed_ang": {"Hf–Cl": [[2.3, 2.464], [2.3, 2.464], [2.3, 2.464], [2.3, 2.463]]}, "largest_move_in_the_slab_but_for_H_ang": {"Ta": 0.29}, "shortest_distance_to_its_periodic_images_ang": 6.64}, "parts_of_the_energy_eV": {"straining_the_slab": 0.82, "straining_the_adsorbate": 2.77, "joining_the_two_in_those_shapes": -7.67}, "rVV10's_term_within_the_whole_eV": -0.76, "bader_charges_e": {"net_on_the_adsorbate's_atoms": -0.61, "at_its_closest_bonds_before_and_after": {"adsorbate Hf (which had bonds to 4 Cl)": [2.39, 2.14], "surface C (which had bonds to 5 Ta)": [-1.88, -2.07], "adsorbate Cl (which had bonds to 1 Hf)": [-0.6, -0.69], "surface Ta (which had 5 C among its neighbours)": [1.98, 2.0]}}, "dipole_of_the_free_adsorbate_debye": 0.01, "work_function_clean_and_covered_eV": [3.62, 3.96], "d_band_centre_of_the_clean_site_from_the_fermi_level_eV": {"Ta": 0.38}, "vibrations": {"about": "Harmonic and unscaled. The slab is fixed but for atoms bonded to the adsorbate (unless 6.5 or more times as heavy as their partner), so some modes are partly the slab's. The zero-point change is with all of it fixed. The adsorbed list has only modes with over 12% of their kinetic energy on the adsorbate, so it may lack the Hf–C stretching against the surface, in which mostly the slab's lighter atom moves. Modes against the surface are rough, and those under 100 cm⁻¹ aren't listed.", "free_per_cm": [398, 396, 396, 383, 103, 103, 103, 103, 103], "adsorbed_per_cm": [308, 299, 299, 280, 200, 180, 180, 167, 157, 157, 157, 157, 157, 149, 130, 130, 120, 119, 119], "change_of_zero_point_energy_on_adsorption_eV": 0.04}, "structure": {"about": "In Å, from the slab's nearest atom, with z along the outward normal.", "cell_ang": [[11.354, 0.0, 0.0], [0.0, 11.354, 0.0], [0.0, 0.0, 28.0]], "adsorbate": ["Hf 0.00 0.00 2.08", "Cl 2.39 0.47 2.45", "Cl -0.47 2.39 2.45", "Cl -2.39 -0.47 2.45", "Cl 0.47 -2.39 2.45"], "nearest_atoms_of_the_slab": ["C 0.00 0.00 0.00", "Ta -2.27 -0.44 -0.19", "Ta 2.27 0.44 -0.19", "Ta 0.44 -2.27 -0.19", "Ta -0.44 2.27 -0.19", "C -4.39 -0.88 -0.16", "C 4.39 0.88 -0.16", "C 0.88 -4.39 -0.16", "C -0.88 4.39 -0.16", "C -2.64 1.76 -0.16", "C 2.64 -1.77 -0.16", "C -1.76 -2.64 -0.16", "C 1.77 2.64 -0.16"]}}, "as_the_other_functionals_relaxed_it": {"rev-vdW-DF2": {"lattice_longer_by_percent": 0.2, "bond_from_its_Hf_to_C_ang": 2.09}, "vdW-DF2": {"lattice_longer_by_percent": 2.3, "bond_from_its_Hf_to_C_ang": 2.1}}, "orbital_levels_from_the_vacuum_eV": {"about": "An empty level within 1.2 eV of the vacuum is left out.", "r²SCAN+rVV10": {"free_adsorbate": {"highest_filled": -8.66, "lowest_empty": -2.77}}}, "runs_below": "They are those on the slab with its adsorbate, and any that ran out of memory. The references' had like inputs, and are left out with their warnings. The first steps were stopped after six on purpose, which the DFT code can call a failure.", "run_times": ["run in the DFT code that needed more memory, 9 runs: 184 to 458 s each on 8 vCPUs (AMD EPYC).", "relaxations with a learned potential, and not DFT (109 atoms): 27 s on one shared H100.", "search for poses with the learned potential PET-MAD-S 1.6.0 and D3 (109 atoms): 1,144 s on 16 vCPUs (AMD EPYC).", "r²SCAN+rVV10 first steps from several poses in the DFT code, 2 runs (109 atoms): 994 to 3,223 s each on 16 vCPUs (AMD EPYC).", "r²SCAN+rVV10 forces at displaced structures, for vibrations, in the DFT code (109 atoms): 14,109 s on 16 vCPUs (Intel Xeon).", "run in the DFT code that needed more memory, 2 runs: 806 to 1,118 s each on 16 vCPUs (AMD EPYC).", "r²SCAN+rVV10 single point (109 atoms): 805 s on 32 vCPUs (AMD EPYC).", "rev-vdW-DF2 relaxation (109 atoms): 304 s on 16 vCPUs (AMD EPYC).", "rev-vdW-DF2 single point (109 atoms): 239 s on 16 vCPUs (AMD EPYC).", "vdW-DF2 relaxation (109 atoms): 349 s on 16 vCPUs (AMD EPYC).", "vdW-DF2 single point (109 atoms): 420 s on 16 vCPUs (AMD EPYC)."]}